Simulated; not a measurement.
{"property": "core-level binding energies and their shifts (XPS)", "surface": "fluorinated monoclinic HfO₂(-111), with 18.3 F per nm²", "species": "pyridine (pyridine), adsorbed whole. Its N is bonded to 1 Hf of the surface. Within the slab 1 Hf–F bond opened.", "structure_from": "r²SCAN+rVV10 in our DFT code relaxed it, after a search with a learned potential. It's the lowest structure found in which the adsorbate stays whole, and its reactions, which may lead lower, weren't searched for. In that functional it lies at -1.45 eV from the clean slab and the free adsorbate.", "series": ["Core levels after adsorption of aromatic rings on fluorinated monoclinic HfO₂(-111), with 18.3 F per nm², changing the ring", "Core levels after adsorption of pyridine on fluorinated crystalline oxides, changing the oxide", "Core levels after adsorption of pyridine on monoclinic HfO₂(-111), changing how the surface is ended"], "slab": "The slab was cut from the bulk crystal, with 3 trilayers, of which the lowest is held. Some of the top layer's O were each exchanged for two F, at places that were sought with the learned potential PET-MAD and ranked in r²SCAN+rVV10. That layer is an oxyfluoride, with about a quarter of the F below the surface. Its back has the same ending, which is held too. Here its cell has 48 F, 36 Hf, 48 O, 5 C, N and 5 H in all, on 1.31 nm², which makes 0.76 of the added species per nm². The clean face is metastable, as a rearranged form of a slab of 132 atoms lies about 2.0 eV lower in r²SCAN+rVV10.", "definition": "A binding energy is the energy that takes one electron out of that atom's core shell, with the other electrons relaxed and the nuclei held, as in the main line of an X-ray photoelectron spectrum (XPS). It counts from the clean face's vacuum level, with the substrate's own lines held where they are on the clean face, as spectra are aligned in practice. A measured spectrum counts from the sample's Fermi level, and so lies several eV lower, so it's the distances between the lines here, the substrate's included, that compare with one. A shift is this line less the other, so that a positive one is a higher binding energy. Its initial-state part is the change in the depth of the shell's Kohn–Sham level without a hole, and its final-state part is the rest, which is negative where the hole is better screened. Satellites, multiplets and vibrations are left out.", "method": "Plane-wave PAW DFT in VASP 6.6.1, in r²SCAN, HSE06 and PBEsol, all on that one structure, with a cutoff of 450 eV, real-space projectors, Gaussian smearing of 0.05 eV, the Γ point, and the Coulomb kernel cut off across the vacuum. The PAW files are F, Hf_sv_GW, O, C, N_GW and H. Each energy is the difference of two self-consistent total energies, with and without the hole (ΔSCF). The hole is spherical and has no spin, and the rest of the core is frozen. The runs have no spin. The electron leaves the slab. Our own classical correction turns the thin slab, with a hole in every cell, into a thick solid with one hole. It treats the hole as a charge in a layered dielectric (after Komsa and Pasquarello, Phys. Rev. Lett. 110, 095505, 2013), whose permittivity is the slab's own answer to a field in r²SCAN. With a hole the bands' fillings are held, with few or no empty bands, so VASP's warnings of too few bands and of their order are expected. The energy is minimised until a step gains under 3 meV, or for at most 16 steps (twice, if those still gain over 30), in PBEsol from the ground state's orbitals, and then in each other functional from the last one's. That aims at the state which grows out of the ground state, though where the hole pulls an empty level down, electrons can drift into it. Charges are Bader's, from critic2, and count the hole's own. They're only a rough guide to a shift, since a hole makes its atom's basin swell, and the border between two atoms of one element moves easily. So a species' gain of Bader electrons overstates what the hole draws from the slab, most of all where its atom is bonded to the surface. A bond here is a distance within about 0.4 Å of the sum of two covalent radii.", "scale": "The calculation gives only differences, so each functional is made to match one measured line of each element, which no shift depends on: N 1s at 405.52 eV in NH3 gas (as given by Jana and Herbert, 2023); C 1s at 290.84 eV in CH4 gas (as given by Wang and Chong, 2025); Hf 4f7/2 at 14.2 eV from the Fermi level in hafnium (as given by the X-Ray Data Booklet), with HSE06 made to match r²SCAN on HfCl4 gas instead; F 1s at 694.31 eV in HF gas (as given by Beach, 1985); O 1s at 539.9 eV in H2O gas (as given by Ozaki et al., 2016). ", "known_errors": "Our lab check was on OH, water and small molecules on oxides, half of them on TiO₂. r²SCAN missed 14 measured shifts between two lines of one element in one sample by 0.30 eV on average, or 11% of their mean size (HSE06 by 0.31 eV and PBEsol by 0.29 eV), and by 1.1 at most, and had the right sign in 14 of the 14 of 0.2 eV or more. It missed 4 distances between lines of unlike elements by 0.34 eV on average, or 0.16% (HSE06 by 0.26 eV and PBEsol by 0.53 eV), and by 0.5 at most. That met our own marks. It had no case like this one, with such a species on this sort of substrate, so these values' errors may be larger. A transition metal's own line in a compound is less sure: r²SCAN missed 6 measured shifts of Ti, Cr, Fe and Co between gases by 0.45 eV on average, or 18% (HSE06 by 0.30 eV). The scale of Hf is set in a metallic crystal, and carries over to other materials less well. On such scales r²SCAN's binding energies of gases were off from measurements by -0.1 to +0.1 eV for Sn, -1.2 to -0.3 eV for Ti, -1.1 to -0.3 eV for Cr, +0.3 to +0.4 eV for Fe and +0.2 to +0.9 eV for Co (at most 0.3%), and no other element was tested. A distance between such a line and another element's has that error too, and shifts between like compounds should be surer. On the molecules by which we chose the PAW files, r²SCAN's shifts differed on average from those of all-electron PySCF, whose whole core relaxes, by 0.04 eV for N (1%; 8 molecules; 0.02 eV in the final-state part alone), 0.05 eV for C (1%; 10 molecules; 0.03 eV in the final-state part alone), 0.04 eV for Hf (2%; 3 molecules; 0.25 eV in the final-state part alone), 0.03 eV for F (3%; 8 molecules; 0.01 eV in the final-state part alone) and 0.03 eV for O (2%; 8 molecules; 0.05 eV in the final-state part alone). In tests on a few insulators and semiconductors, a line moved by 0.03 eV on average and 0.16 at most with the holes twice as far apart, at the same coverage (21 holes, in PBEsol); by 0.03 eV on average and 0.10 at most with a thicker slab (9 holes, in PBEsol); by 0.01 eV on average and 0.08 at most with a finer k-mesh (15 holes, in PBEsol); by 0.03 eV on average and 0.13 at most with a cutoff of 600 eV and exact projectors (9 holes, in r²SCAN). Between our thin slabs of one compound, the distance of the substrate's own lines from each other varies by up to about 0.4 eV (0.7 in SrTiO₃). No shift of a surface species from a free molecule was checked against measurements, and such a one also has the error of the face's vacuum level. The lines are for this coverage, and include the field of the species in the other cells. In three PBEsol tests outside metals, a quarter of the coverage moved a line by 0.14 to 0.37 eV, or 14 to 27% of the species' change to the vacuum level. A line also depends on its structure: bonds 0.02 Å shorter moved one molecule's Hf 4f by 0.22 eV.", "substrate": {"about": "Its own lines are of a hole on one atom near the clean slab's middle, which is only 5 Å under its outermost atoms, moved by their initial-state shifts to the mean of that element's atoms there.", "binding_energy_eV": {"Hf 4f7/2": {"r²SCAN": 23.8, "HSE06": 23.9, "PBEsol": 23.3}, "O 1s": {"r²SCAN": 537.84, "HSE06": 537.95, "PBEsol": 537.83}}, "standard_deviation_of_those_atoms'_levels_in_r²SCAN_eV": {"Hf": 0.08, "O": 0.21}, "electronic_permittivity_in_the_slab's_middle_in_r²SCAN": 4.4, "change_of_the_vacuum_level_from_the_clean_face's_in_r²SCAN_eV": -1.06}, "lines": [{"line": "N 1s", "atom": "N1", "which_is": "N in pyridine, bonded to 2 C, and to Hf of the surface", "atoms_like_it_with_itself": 1, "bond_lengths_ang": {"C": [1.34, 1.34], "surface Hf": [2.39]}, "height_over_the_clean_face's_outermost_heavy_atom_ang": 0.2, "binding_energy_eV": {"r²SCAN": 406.04, "HSE06": 406.13, "PBEsol": 406.08}, "shifts": [{"from": "free pyridine's N bonded to 2 C", "eV": {"r²SCAN": 1.46, "HSE06": 1.52, "PBEsol": 1.4}, "initial-state_part_in_r²SCAN_eV": 2.9, "final-state_part_in_r²SCAN_eV": -1.44}], "in_r²SCAN": {"bader_charge_without_and_with_the_hole_e": [-1.36, -1.22], "species'_gain_of_bader_electrons_with_the_hole": 0.16, "correction_for_the_hole's_images_already_included_eV": 2.77}}, {"line": "C 1s", "atom": "C2", "which_is": "C in pyridine, bonded to H, N and C", "atoms_like_it_with_itself": 2, "bond_lengths_ang": {"H": [1.08], "N": [1.34], "C": [1.38]}, "height_over_the_clean_face's_outermost_heavy_atom_ang": 0.9, "binding_energy_eV": {"r²SCAN": 292.16, "HSE06": 292.26, "PBEsol": 292.14}, "shifts": [{"from": "free pyridine's C bonded to H, N and C", "eV": {"r²SCAN": 0.83, "HSE06": 0.86, "PBEsol": 0.74}, "initial-state_part_in_r²SCAN_eV": 2.02, "final-state_part_in_r²SCAN_eV": -1.19}], "in_r²SCAN": {"bader_charge_without_and_with_the_hole_e": [0.54, -0.69], "species'_gain_of_bader_electrons_with_the_hole": 0.12, "correction_for_the_hole's_images_already_included_eV": 2.84}}, {"line": "C 1s", "atom": "C3", "which_is": "C in pyridine, bonded to H and 2 C", "atoms_like_it_with_itself": 3, "bond_lengths_ang": {"H": [1.08], "C": [1.38, 1.39]}, "height_over_the_clean_face's_outermost_heavy_atom_ang": 2.2, "binding_energy_eV": {"r²SCAN": 291.4, "HSE06": 291.45, "PBEsol": 291.43}, "shifts": [{"from": "free pyridine's C bonded to H and 2 C (the one at 290.70 eV in r²SCAN, 1.39 and 1.39 Å from its heavy neighbours)", "eV": {"r²SCAN": 0.7, "HSE06": 0.71, "PBEsol": 0.62}, "initial-state_part_in_r²SCAN_eV": 1.72, "final-state_part_in_r²SCAN_eV": -1.02}], "in_r²SCAN": {"bader_charge_without_and_with_the_hole_e": [0.02, -1.23], "species'_gain_of_bader_electrons_with_the_hole": 0.1, "range_of_the_like_atoms'_initial-state_shifts_from_this_one_eV": [-0.04, 0.3], "correction_for_the_hole's_images_already_included_eV": 2.9}}, {"line": "Hf 4f7/2", "atom": "Hf4", "which_is": "surface Hf bonded to 3 O and 4 F, and to N of the species", "atoms_like_it_with_itself": 1, "bond_lengths_ang": {"O": [1.96, 2.09, 2.27], "F": [2.04, 2.05, 2.14, 2.42], "species N": [2.39]}, "height_over_the_clean_face's_outermost_heavy_atom_ang": -2.1, "binding_energy_eV": {"r²SCAN": 24.68, "HSE06": 24.8, "PBEsol": 24.14}, "shifts": [{"from": "the substrate's own line", "eV": {"r²SCAN": 0.88, "HSE06": 0.91, "PBEsol": 0.84}, "initial-state_part_in_r²SCAN_eV": 0.71, "final-state_part_in_r²SCAN_eV": 0.17}], "in_r²SCAN": {"bader_charge_without_and_with_the_hole_e": [2.71, 2.86], "correction_for_the_hole's_images_already_included_eV": 2.41}}, {"line": "F 1s", "atom": "F5", "which_is": "surface F bonded to Hf", "atoms_like_it_with_itself": 2, "bond_lengths_ang": {"Hf": [1.91]}, "height_over_the_clean_face's_outermost_heavy_atom_ang": -0.5, "binding_energy_eV": {"r²SCAN": 691.15, "HSE06": 691.14, "PBEsol": 691.06}, "in_r²SCAN": {"bader_charge_without_and_with_the_hole_e": [-0.68, 0.04], "range_of_the_like_atoms'_initial-state_shifts_from_this_one_eV": [0.0, 0.17], "correction_for_the_hole's_images_already_included_eV": 2.45}}, {"line": "Hf 4f7/2", "atom": "Hf6", "which_is": "surface Hf bonded to 4 F and 4 O", "atoms_like_it_with_itself": 2, "bond_lengths_ang": {"F": [1.89, 2.07, 2.2, 2.25], "O": [2.1, 2.13, 2.26, 2.41]}, "height_over_the_clean_face's_outermost_heavy_atom_ang": -2.2, "binding_energy_eV": {"r²SCAN": 24.72, "HSE06": 24.83, "PBEsol": 24.17}, "shifts": [{"from": "the substrate's own line", "eV": {"r²SCAN": 0.92, "HSE06": 0.93, "PBEsol": 0.87}, "initial-state_part_in_r²SCAN_eV": 0.59, "final-state_part_in_r²SCAN_eV": 0.33}], "in_r²SCAN": {"bader_charge_without_and_with_the_hole_e": [2.73, 2.92], "range_of_the_like_atoms'_initial-state_shifts_from_this_one_eV": [0.0, 0.07], "correction_for_the_hole's_images_already_included_eV": 2.36}}], "agreement_of_the_functionals": {"shifts_whose_sign_they_agree_on": 5, "shifts_whose_sign_they_disagree_on": 0, "their_mean_span": "0.09 eV, or 9% of the shifts' mean size"}, "clean_face's_top_atoms'_binding_energies_in_r²SCAN_eV": ["F bonded to Hf, 0.0 Å deep: 690.96", "Hf bonded to 5 F and 3 O, 1.8 Å deep: 24.59", "F bonded to 2 Hf, 0.9 Å deep: 692.22", "F bonded to 3 Hf, 1.4 Å deep: 693.89", "Hf bonded to 5 F and 4 O, 2.1 Å deep: 25.17", "Hf bonded to 3 O and 4 F, 2.2 Å deep: 24.73", "Hf bonded to 3 F and 4 O, 2.7 Å deep: 24.60"], "structure": {"about": "In Å, with z along the outward normal. The atoms with lines are numbered, and the rest of the species and the slab's nearest atoms follow.", "cell_ang": [[11.87, 0.0, 0.0], [-4.945, 11.033, 0.0], [0.0, 0.0, 25.0]], "atoms": ["N1 0.00 0.00 0.00", "C2 -0.94 -0.71 0.64", "C3 0.30 1.31 1.98", "Hf4 0.71 -0.17 -2.28", "F5 -4.13 3.38 -0.68", "Hf6 -1.75 2.12 -2.43", "C -0.70 0.60 2.63", "C 0.62 0.98 0.69", "C -1.32 -0.44 1.95", "H -0.99 0.84 3.64", "H 0.83 2.12 2.46", "H 1.42 1.50 0.18", "H -1.41 -1.52 0.11", "H -2.09 -1.04 2.40", "F -2.24 1.31 -0.80", "Hf -5.01 3.55 -2.37", "O 0.30 1.74 -2.21", "F 2.25 -0.69 -1.05", "F -0.44 -1.82 -1.85", "F -1.02 3.56 -1.14", "O 0.64 -0.62 -4.32", "O -1.40 0.12 -3.06", "F 2.62 0.35 -3.09", "F -2.96 3.91 -2.85", "F -3.92 1.57 -2.61", "O -2.14 2.11 -4.65", "F 2.82 2.40 -1.36", "O -0.51 3.92 -3.45", "F 1.81 -2.28 -2.72", "F -3.44 -1.22 -1.32", "F -2.06 -3.52 -1.25", "F 1.36 3.99 -0.17", "F -6.22 2.05 -1.66", "F 0.54 -3.44 -0.21", "O -5.42 5.45 -2.05", "Hf 1.07 3.60 -2.00", "F -4.90 0.38 -0.16", "Hf -2.33 -1.75 -2.91"]}, "run_times": ["the ground state of a slab in VASP, in PBEsol and then r²SCAN and then HSE06, with its answer to a field (143 atoms): 5,529 s on 16 vCPUs (AMD EPYC).", "a core hole of a slab in VASP, in PBEsol and then r²SCAN and then HSE06, 6 runs (143 atoms): 2,958 to 3,571 s each on 16 vCPUs (AMD EPYC)."]}